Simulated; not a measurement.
{"formula": "SrPdP2O7", "space_group": "Imma", "property": "refractive index and optical absorption", "method": {"name": "r²SCAN by independent particles, moved to HSE06's gap, without excitons, local fields, phonons or spin–orbit coupling", "program": "dft", "known_error": "In our tests on 54 crystals with direct gaps over 1.2 eV, it missed the refractive index measured below the gap by 3% on average, while Abbe numbers were about a quarter too high, and absorption near the edge was often only half the measured."}, "notes": ["If this gap lies between the filled and the empty d levels of Pd, excitations within that shell can absorb light far below it.", "The onsets share the error of HSE06's gap. We have no test on such crystals, and in our tests on nine compounds of Pd, Pt or Ir without moments, none an oxide, fluoride or chloride, HSE06 missed the measured gap by 0.3 eV on average, either way.", "Coordinates of k are in the reciprocal axes of the conventional cell."], "caution": "Some of these results are doubtful; see the notes after them.", "structure": {"cell": {"a": 5.973, "b": 13.434, "c": 7.449}, "sites": [["Sr", "4a", 0, 0, 0], ["Pd", "4c", 0.25, 0.25, 0.25], ["P", "8h", 0, 0.1437, 0.553], ["O", "4e", 0, 0.25, 0.6533], ["O", "8h", 0, 0.0629, 0.6891], ["O", "16j", 0.2147, 0.1416, 0.4372]], "relaxed_in": "r²SCAN", "starting_structure": "a calculated one from the Materials Project"}, "values": {"refractive_index_at_long_wavelengths": 1.76, "electronic_permittivity": 3.11, "refractive_index_at_589_nm": 1.79, "refractive_index_at_589_nm_by_polarisation": {"along a": 1.74, "along b": 1.8, "along c": 1.84}, "birefringence_at_long_wavelengths": 0.084, "birefringence_at_589_nm": 0.096, "abbe_number": null, "onset_of_direct_absorption_at_1_per_μm_eV": 4.71, "onset_above_band_gap_eV": 2.17, "onset_of_direct_absorption_at_10_per_μm_eV": 5.29, "direct_absorption_at_589_nm_per_μm": 0, "efficiency_of_an_ideal_solar_cell_0.5_μm_thick_by_direct_absorption_percent": 0.5}, "ground_state": {"method": "r²SCAN", "program": "dft", "energy_above_hull_meV_per_atom": 0, "magnetic_order": "none"}, "notes_on_the_results": {"notes": ["Every transition is moved up by 1.61 eV, which makes the least direct gap 2.55 eV, as in HSE06. That is also its band gap.", "The transition across r²SCAN's least direct gap, at the zone-boundary point k = (0, 0.5, 0.5), is forbidden or nearly so: its Kane energy 2|p|²/m is under 0.01 eV. The first transition at that point whose mean Kane energy is 1 eV or more lies 2.87 eV higher.", "Direct absorption that is under 1 per μm, but can still matter in a thick piece, begins at the least direct gap of 2.55 eV.", "Some polarisation reaches 1 per μm at 4.29 eV, and each has done so by 5.02 eV. But they don't all reach it at once until 5.18 eV. By axis, it is first reached at 5.01 eV along a, 4.29 eV along b and 4.71 eV along c.", "Up to 10 eV, the mean ε₂, smoothed by 0.1 eV, has peaks of 4.5 at 5.7 eV, 2.8 at 6.3 eV, 1.5 at 7.4 eV and 1.3 at 8.6 eV.", "The mean index rises by 0.0249 from 656 to 486 nm, for an Abbe number of 31.9, which doesn't count, since the crystal absorbs at or near those wavelengths.", "Sunlight (AM1.5G) offers 5.7 mA/cm² above the band gap of 2.55 eV, of which a film 500 nm thick on a mirror, with no reflection at its front, absorbs 0.3. With only the radiative loss of a perfect absorber with that gap, a film's efficiency would be 0.5%. That is as uncertain as the absorption near the edge.", "The shift exceeds the gap that it corrects, so the strength of the absorption near the edge is uncertain.", "The remaining notes are on the crystal's structure and ground state.", "The crystal's relaxation began in space group Pnma with 44 atoms in the primitive cell, and ended within 0.03 Å of the higher symmetry of space group Imma.", "In our tests on compounds of Rh, Ir, Pd, Pt or Au with oxygen or a halogen, so narrow a gap in r²SCAN was typically 45 to 65% narrower than HSE06's, which may itself be too wide."]}, "run_times": {"this_property": ["HSE06 single point with band energies (22 atoms, 48 k-points, bands at 2 k-points): 25 s on 16 vCPUs (AMD EPYC).", "r²SCAN single point with independent-particle optics (22 atoms, 120 k-points, 60-point k-mesh for the optics, 165 bands, k·p interpolation between the k-points): 99 s on 4 vCPUs (AMD EPYC).", "r²SCAN single point with independent-particle optics (22 atoms, 120 k-points, 1 k-point for the optics, 49 empty bands): 36 s on 4 vCPUs (AMD EPYC).", "Together these used 16 vCPU-minutes."]}}